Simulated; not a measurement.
{"formula": "Ca3Si4P6", "space_group": "P2_1/m", "property": "spin–orbit splittings at the band edges", "method": {"name": "r²SCAN with spin–orbit coupling", "program": "dft", "known_error": "In our tests on 11 semiconductors with no atom heavier than tellurium, r²SCAN's split-off energies were typically 5% under the measured ones (in Carrier and Wei, arXiv:cond-mat/0403409), while its gaps are usually too narrow, and its spin splittings have had only one test against measurement (Sakano et al., arXiv:1205.3005)."}, "notes": ["The bands, and so the gap, were made self-consistent with spin–orbit coupling, with no atom moved.", "The crystal has an inversion, which with time reversal keeps every level twofold, so no band's spins are split.", "Coordinates of k are in the reciprocal axes of the conventional cell."], "values": {"r²SCAN_gap_without_the_coupling_eV": 0.56, "r²SCAN_gap_with_the_coupling_eV": 0.57, "valence_top_at": "near k = (0.29, 0, −0.08)", "conduction_bottom_at": "Γ", "valence_spin_splitting_meV": 0, "valence_spin_splitting_coefficient_α_eV_Å": 0, "conduction_spin_splitting_meV": 0, "conduction_spin_splitting_coefficient_α_eV_Å": 0}, "structure": {"cell": {"a": 7.275, "b": 7.096, "c": 10.765, "beta": 99.85}, "sites": [["Ca", "2e", 0.0034, 0.25, 0.0211], ["Ca", "2e", 0.4167, 0.25, 0.6632], ["Ca", "2e", 0.9098, 0.25, 0.6482], ["Si", "2e", 0.3216, 0.25, 0.3151], ["Si", "2e", 0.8358, 0.25, 0.3166], ["Si", "4f", 0.4758, 0.5767, 0.9038], ["P", "2e", 0.113, 0.25, 0.4446], ["P", "2e", 0.6076, 0.25, 0.4366], ["P", "4f", 0.1891, 0.0028, 0.8118], ["P", "4f", 0.2824, 0.5028, 0.1869]], "relaxed_in": "r²SCAN", "starting_structure": "a guess, made by putting other elements into another crystal's structure, and relaxing or resizing it with learned potentials"}, "ground_state": {"method": "r²SCAN", "program": "dft", "energy_above_hull_meV_per_atom": 59, "magnetic_order": "none"}, "notes_on_the_results": {"notes": ["Without the coupling, neither edge is a threefold level that lies clear of the other bands, so no split-off energy is given.", "The remaining notes are on the crystal's structure and ground state.", "At its size, the gap in r²SCAN is typically 20 to 40% too narrow, by our tests, and can be under half the real one."]}, "run_times": {"this_property": ["r²SCAN+SOC single point with band energies (26 atoms, 36 k-points, with a search for the band edges over many further k-points): 34 s on 16 vCPUs (AMD EPYC)."]}}